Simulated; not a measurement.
{"step": "MoO(OH)I2* → MoO2I2* + H*", "face": "Mo(111)", "about": "Part of a network of reactions for the thermal atomic layer deposition of Mo on itself. The slab was cut from the crystal at rev-vdW-DF2's lattice (a = 3.149 Å), and is 9.7 Å thick, with its lowest 50% of atoms held. In rev-vdW-DF2 its surface energy is 8% above that of the lowest face that was tried, (110). In rev-vdW-DF2's tests of this slab with Cl, CO and an adatom, a finer k-mesh than the energies' moved an energy of adsorption by up to 0.03 eV (1.5%), a wider cell (where the site was the same) by 0.010 eV (0.6%), and more held layers by 0.06 eV (3.7%), where the percentages are of those energies' mean size.", "method": "Plane-wave PAW DFT in our DFT code. rev-vdW-DF2 made the structures and vibrations, from starts that learned potentials proposed, and r²SCAN+rVV10, optB88-vdW and RPBE are single points on those structures. optB88-vdW is close kin to rev-vdW-DF2, so their agreement shows little, and RPBE has no dispersion, so it binds large fragments too weakly. A star marks what is adsorbed. Each fragment is alone in its cell on a clean face, where a film that grows is crowded and rough. Energies are electronic, with no zero-point energy unless they say so. The slab is Mo84, with its lowest 42 atoms held, in a cell of 1.20 nm² by 25 Å, with a dipole correction. Its k-mesh is 2×2 shifted for structures and 3×3 shifted for energies, which are extrapolated from a Gaussian smearing of 0.2 eV. Each energy had a search for lower electronic states. rev-vdW-DF2's also tested for a magnet, and the other methods have spin only where it found one. Wavenumbers are with the slab held still, so by the reduced mass the stretch of a bond to one of its atoms is too low, by up to about half where that atom is much the lighter. Reactants and products are each at their lowest found, and apart, from runs that aren't among those timed here. For a metal complex that any cycle doses, a whole silane, H2, O2, O3 and N2O, that is only among the forms in which it lands from the gas. Atoms count as bonded within 1.22 times the sum of their covalent radii plus 0.1 Å, and hollows of different stacking aren't told apart.", "search": "The learned potential PET-MAD began 18 scans and 40 guesses with the bonds half made, and refined the lowest, which it also tried at 24 other places. Another learned potential climbed from 32 copies of the lowest tops. A second search began from a low pose of MoO(OH)I2* that DFT had relaxed, and DFT also tried pulling that apart. DFT tried 2 of the lowest paths, and a lower one may exist. Moves between sites and conformers are taken to be faster than the step. One calculator jumped between all these structures, which is the likely cause of any warning on its trajectory's energy.", "known_errors": ["Against 15 barriers of small molecules on Ru, Rh, Ir and NiAl, derived from measurements (three are those of functionals that match molecular beams, one of them RPBE), the mean absolute error was 0.41 eV (46% of the mean size) in rev-vdW-DF2, 0.50 (55%) in r²SCAN+rVV10, 0.35 (39%) in optB88-vdW and 0.16 (18%) in RPBE. On average rev-vdW-DF2 put the 7 from the gas 0.56 eV (77%) too low, the 5 splittings on the surface 0.29 eV (31%) too low and the 3 recombinations 0.28 eV (22%) too high. In rev-vdW-DF2, 29 differences between them of over 0.2 eV (0.87 on average) were 58% off, and 86% had the right sign. So rev-vdW-DF2 missed our pass mark (0.2 eV and 25%, with differences under 50% off and 85% right in sign). RPBE met it. Trends between faces are barely tested. No measured case had a halogen, a precursor or a large ligand, or was on Mo or a silicide.", "In all 26 whole reactions that were checked against tabulated enthalpies (of metal halides, carbonyls and RuO₄), all four methods put the way from the gaseous precursor to the film too far uphill, by a mean 1.6 to 1.9 eV a molecule (47% to 57% of the mean size). Their spread doesn't show this error, and how it's shared among the steps is unknown.", "A random 162 steps were searched again on PET-MAD alone, about three times as hard and from another seed. In rev-vdW-DF2 its top was over 0.1 eV lower (about 14% of a typical barrier) in 24, and that much higher in 11. Only 10 of the lower ones were converged saddles that lead to the products, and those were at most 0.5 eV lower.", "As a test of the program alone, VASP made r²SCAN+rVV10 single points on the same structures for 1099 steps of smaller fragments without spin. Its barriers differed from our DFT code's by a mean 0.004 eV (0.6% of their mean size), and by at most 0.03."], "outcome": "The top is a saddle that was converged on DFT's forces, with a negative curvature along its mode. DFT relaxations from its two sides gave the structures before and after it. Those could stop at 0.05 eV/Å, so either may be a shelf and no true minimum.", "top_above_the_reactants_eV": {"rev-vdW-DF2": 1.17, "r²SCAN+rVV10": 1.3, "optB88-vdW": 1.23, "RPBE": 1.23, "range": "0.13 eV, 11% of their mean size (0.13 eV without RPBE)"}, "reaction_energy_eV": {"rev-vdW-DF2": -0.64, "r²SCAN+rVV10": -0.66, "optB88-vdW": -0.71, "RPBE": -0.67, "range": "0.07 eV, 10% of their mean size (0.07 eV without RPBE)", "signs": "agree"}, "rates": {"about": "By transition-state theory, at kT/h over the highest in free energy of the top and the two sides, with no tunnelling, diffusion or count of equivalent paths. Where two fragments meet, a constant is per site, and is to be multiplied by both coverages. The adsorbate's atoms vibrate harmonically on a rigid slab, with imaginary modes and those under 50 cm⁻¹ raised to that, which understates the entropy of what is loosely bound.", "°C": [200, 300, 400], "forward": {"rev-vdW-DF2_zero_point_change_to_the_top_eV": -0.15, "rev-vdW-DF2_prefactor_over_the_top_at_300_°C_per_s": "4.3e+12", "log10_rate_constant_per_s": {"rev-vdW-DF2": [1.8, 3.7, 5.0], "r²SCAN+rVV10": [0.4, 2.5, 4.0], "optB88-vdW": [1.1, 3.2, 4.6], "RPBE": [1.1, 3.2, 4.6], "range": [1.4, 1.2, 1.0], "range_without_RPBE": [1.4, 1.2, 1.0]}}, "backward": {"rev-vdW-DF2_zero_point_change_to_the_top_eV": -0.03, "rev-vdW-DF2_prefactor_over_the_top_at_300_°C_per_s": "6.2e+12", "log10_rate_constant_per_s": {"rev-vdW-DF2": [-6.2, -2.9, -0.5], "r²SCAN+rVV10": [-7.9, -4.2, -1.7], "optB88-vdW": [-7.5, -3.9, -1.4], "RPBE": [-7.1, -3.6, -1.1], "range": [1.7, 1.3, 1.2], "range_without_RPBE": [1.7, 1.3, 1.2]}}}, "in_rev-vdW-DF2": {"apart": {"MoO(OH)I2*": "Mo to 7 Mo; I to 3 Mo (×2); O to 1 Mo; O to 2 Mo", "MoO2I2*": "Mo to 7 Mo; I to 1 Mo; I to 3 Mo; O to 2 Mo (×2)", "H*": "H to 2 Mo"}, "along_the_path": {"before": {"eV_against_the_top_on_the_structures_mesh": -1.16, "parting_O4–H5_Å": 0.98, "bonded": "Mo to 7 Mo; I to 3 Mo (×2); O to 1 Mo; O to 2 Mo"}, "top": {"eV_against_the_top_on_the_structures_mesh": 0.0, "parting_O4–H5_Å": 1.39, "bonded": "Mo to 7 Mo; I to 3 Mo (×2); O to 1 Mo; H to 1 Mo; O to 2 Mo"}, "after": {"eV_against_the_top_on_the_structures_mesh": -1.42, "parting_O4–H5_Å": 3.17, "bonded": "Mo to 7 Mo; I to 3 Mo (×2); O to 1 Mo; H to 3 Mo; O to 2 Mo"}}, "at_the_top": {"bonds_to_the_slab_Å": {"Mo1–Mo(s)": [2.59, 2.77, 2.83, 2.98, 3.0, 3.01, 3.25], "I2–Mo(s)": [2.85, 2.86, 3.18], "I3–Mo(s)": [2.83, 2.94, 3.29], "O4–Mo(s)": [1.95], "H5–Mo(s)": [1.92], "O6–Mo(s)": [1.98, 2.14]}, "own_bonds_Å": {"Mo1–I2": 2.98, "Mo1–I3": 3.0, "Mo1–O4": 2.08, "Mo1–O6": 2.01}, "bader_charge_e": -1.89, "bader_charges_e": {"Mo1": 0.82, "I2": -0.39, "I3": -0.42, "O4": -0.94, "H5": 0.09, "O6": -1.05}, "work_function_eV": {"clean": 4.27, "with_it": 4.36}, "d_band_centre_of_the_bonded_atoms_when_clean_eV": -0.15, "largest_move_of_a_slab_atom_Å": 0.26, "wavenumbers_cm-1": "1446i 42 53 60 75 111 113 128 143 167 271 324 339 459 522 591 835 1274", "structure_Å": "Mo1 0.00 0.00 1.08; I2 -2.79 -0.36 2.06; I3 0.50 -2.77 2.11; O4 -0.31 1.87 1.95; H5 0.76 2.45 1.29; O6 1.89 0.67 1.26; Mo(s) 0.09 -0.10 -1.51; Mo(s) 0.95 -2.56 -0.68; Mo(s) 1.76 1.82 -0.55; Mo(s) -2.41 0.40 -0.67; Mo(s) -1.60 -2.14 0.16; Mo(s) 2.72 -0.67 0.06; Mo(s) -0.80 2.49 0.17; Mo(s) -4.93 0.86 0.04; Mo(s) 1.76 -5.00 0.05"}}, "doubts": ["Some of these results are doubtful; see the notes after them."], "notes_on_the_results": {"doubts": ["MoO2I2* is 0.21 eV higher in rev-vdW-DF2 in the lowest pose found with no bond past the usual limit."]}, "run_times": ["a search for a fragment's poses with the learned potential PET-MAD (90 atoms): 670 s on 16 vCPUs (AMD EPYC).", "a search for a step's saddles with the learned potential PET-MAD, 2 runs (90 atoms): 723 to 4,126 s each on 16 vCPUs (Intel Xeon).", "rev-vdW-DF2 search for a saddle and its ends in our DFT code, with the learned potential PET-MAD choosing the steps, 2 runs (90 atoms): 851 to 5,743 s each on 16 vCPUs (AMD EPYC, Intel Xeon).", "rev-vdW-DF2 relaxation of a slab in our DFT code (84 atoms): 71 s on 16 vCPUs (Intel Xeon).", "rev-vdW-DF2 single point on a slab in our DFT code, with a search for lower electronic states, 3 runs (84 to 90 atoms): 55 to 1,426 s each on 16 vCPUs (AMD EPYC, Intel Xeon).", "r²SCAN+rVV10 single point on a slab in our DFT code, with a search for lower electronic states, 2 runs (84 to 90 atoms): 183 to 421 s each on 16 vCPUs (AMD EPYC, Intel Xeon).", "optB88-vdW single point on a slab in our DFT code, with a search for lower electronic states, 2 runs (84 to 90 atoms): 81 to 173 s each on 16 vCPUs (Intel Xeon).", "RPBE single point on a slab in our DFT code, with a search for lower electronic states, 2 runs (84 to 90 atoms): 68 to 168 s each on 16 vCPUs (AMD EPYC, Intel Xeon).", "searches for saddles and their ends with a learned potential, and not DFT (90 atoms): 23 s on one shared H100.", "rev-vdW-DF2 force constants of an adsorbate by finite differences in our DFT code (90 atoms): 1,401 s on 16 vCPUs (AMD EPYC)."]}